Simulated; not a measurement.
{"formula": "Ca2FeGaO5", "space_group": "Pnma", "property": "dielectric response", "method": {"name": "r²SCAN+U (U = 2.5 eV on Fe) finite displacements for the vibrations and the Born charges, by forces and Berry phases, and HSE06 perturbation theory for the electronic permittivity, at 0 K, in its magnetic order", "program": "dft", "known_error": "In our tests of this method on magnetic insulators in which HSE06 gave a value, most of them with a U, the electronic permittivity was typically 5% from the measured one (12 crystals, whose mean errors reached 10%), and the static one typically 7% (15, many measured at room temperature, whose mean errors reached 21%)."}, "notes": ["Perturbation theory here doesn't take r²SCAN with spin, so the electronic permittivity is HSE06's, on the same structure.", "The indices and the reflectance, at normal incidence, hold well below the gap and above the vibrations, and the polarisability is by Clausius and Mossotti's relation. A single permittivity is a mean over directions, and the single index and the reflectance follow from the mean electronic permittivity. The principal indices are listed lowest first, and the birefringence is their spread.", "Tensors have x along a and y in the plane of a and b, and a Born tensor is that of the atom at its site's listed position, with a row for each direction of the field. An element's sites are numbered in the structure's order.", "The listed frequencies are harmonic, at Γ and transverse, with each degenerate set given once. Stability away from Γ wasn't calculated.", "The remaining notes are on the crystal's structure and ground state.", "In our tests on oxides, the gap in r²SCAN with a U missed measured ones by 0.5 eV on average, and was about as often too wide as too narrow.", "r²SCAN+U can choose the wrong magnetic order, or give one to a crystal that really has none."], "structure": {"cell": {"a": 5.41, "b": 14.592, "c": 5.62}, "sites": [["Ca", "8d", 0.0225, 0.1087, 0.4745], ["Fe", "4a", 0, 0, 0], ["Ga", "4c", 0.0472, 0.25, 0.932], ["O", "4c", 0.3923, 0.25, 0.8697], ["O", "8d", 0.0331, 0.6427, 0.9227], ["O", "8d", 0.2338, 0.5166, 0.2667]], "relaxed_in": "r²SCAN+U (U = 2.5 eV on Fe)", "starting_structure": "a calculated one from the Materials Project"}, "values": {"static_permittivity": 15.7, "electronic_permittivity": 3.92, "ionic_permittivity": 11.8, "refractive_index": 1.98, "principal_refractive_indices": [1.927, 1.998, 2.01], "birefringence": 0.083, "reflectance_below_the_gap": 0.108, "electronic_polarisability_Å3_per_formula_unit": 13.0, "static_permittivity_tensor": [[19.5, 0, 0], [0, 13.2, 0], [0, 0, 14.5]], "electronic_permittivity_tensor": [[3.99, 0, 0], [0, 3.71, 0], [0, 0, 4.04]], "born_charges_e": [{"site": "Ca", "mean": 2.38, "tensor": [[2.39, -0.09, -0.11], [-0.06, 2.25, -0.05], [-0.03, 0.05, 2.51]]}, {"site": "Fe", "mean": 3.96, "tensor": [[4.17, -0.05, 0.07], [-0.15, 3.27, 0.25], [-0.08, -0.36, 4.43]]}, {"site": "Ga", "mean": 2.8, "tensor": [[2.69, 0, 0.18], [0, 3.25, 0], [-0.11, 0, 2.46]]}, {"site": "O1", "mean": -2.13, "tensor": [[-2.39, 0, 0.42], [0, -2.05, 0], [0.4, 0, -1.96]]}, {"site": "O2", "mean": -2.18, "tensor": [[-1.76, 0.11, -0.02], [0.12, -2.84, -0.28], [0.03, -0.29, -1.95]]}, {"site": "O3", "mean": -2.52, "tensor": [[-2.86, 0, -0.88], [0.01, -1.65, 0.05], [-0.79, 0.03, -3.03]]}], "infrared_active_frequencies_cm-1": [74, 123, 125, 140, 148, 155, 175, 180, 184, 190, 193, 196, 228, 229, 245, 245, 254, 256, 276, 284, 296, 297, 309, 311, 313, 338, 353, 354, 388, 393, 402, 417, 452, 461, 478, 554, 555, 587, 590, 609, 670, 699, 713], "permittivity_that_each_adds": [0.1, 0.29, 1.12, 0.22, 0.01, 0.01, 0.27, 0.0, 0.0, 0.04, 0.83, 0.01, 0.87, 0.0, 0.8, 0.17, 0.01, 0.61, 0.02, 0.02, 0.11, 1.33, 0.05, 1.06, 1.73, 0.5, 0.29, 0.0, 0.15, 0.06, 0.01, 0.07, 0.07, 0.0, 0.02, 0.0, 0.24, 0.37, 0.11, 0.0, 0.2, 0.0, 0.0], "other_optical_frequencies_cm-1": [81, 95, 98, 101, 103, 123, 145, 155, 158, 169, 175, 181, 181, 188, 189, 193, 199, 207, 213, 220, 220, 233, 237, 244, 248, 251, 255, 273, 276, 288, 295, 295, 309, 310, 319, 319, 332, 336, 348, 362, 376, 381, 384, 397, 399, 408, 441, 461, 463, 473, 484, 489, 590, 591, 591, 625, 656, 683, 712, 721, 722, 746], "highest_polar_longitudinal_frequency_cm-1": 755}, "ground_state": {"method": "r²SCAN+U", "program": "dft", "energy_above_hull_meV_per_atom": 0, "magnetic_order": "antiferromagnetic"}, "notes_on_the_results": {"notes": ["Of the 11.8 that the ions add to the mean permittivity, 1.73 comes from the vibration at 313 cm⁻¹ (kinetic energy 66% O and 29% Fe), 1.33 from that at 297 cm⁻¹ (58% O and 35% Fe) and 1.12 from that at 125 cm⁻¹ (36% Ca, 34% Ga, 18% O and 12% Fe). The lowest vibration that adds 0.1 or more is at 74 cm⁻¹ (46% Ca, 32% Fe and 23% O), and adds 0.10. The polar vibrations' mean frequency, weighted by what each adds and taken over inverse squares, is 215 cm⁻¹.", "The lowest optical vibration's kinetic energy is 46% Ca, 32% Fe and 23% O, and the highest one's 82% O and 16% Ga.", "The structure's symmetry forbids piezoelectricity.", "For comparison, the crystal was relaxed again and calculated wholly in PBEsol, with a U of 3.5 eV on Fe. Its volume there is 0.8% smaller. That gives a mean electronic permittivity of 4.88 and a static one of 17.9, with the lowest vibration at 73 cm⁻¹. That relaxation, and any run in PBEsol with phonons or Berry phases, count in this record's times, but not in its values."]}, "run_times": {"this_property": ["r²SCAN+U finite-difference Γ-point phonons with their ground state (36 atoms, 32 k-points, spin-polarised): 48 min on 16 vCPUs (AMD EPYC).", "r²SCAN+U single point with Berry-phase polarisation, 30 runs (36 atoms, 60 k-points, spin-polarised): 2.7 to 9.4 min each on 16 vCPUs, summing to 2.2 h.", "HSE06 single point (36 atoms, 12 k-points, spin-polarised): 72 s on 16 vCPUs (AMD EPYC).", "HSE06 DFPT permittivity and Born charges with their ground state (36 atoms, 12 k-points, spin-polarised): 24 min on 32 vCPUs (AMD EPYC).", "PBEsol+U single point (36 atoms, 24 k-points, spin-polarised): 30 s on 4 vCPUs (AMD EPYC).", "PBEsol+U single point (36 atoms, 100 k-points, spin-polarised): 26 s on 16 vCPUs (AMD EPYC).", "PBEsol+U relaxation (36 atoms, 24 k-points, spin-polarised, 5 steps): 19 s on 16 vCPUs (AMD EPYC).", "PBEsol+U single point with band energies, 3 runs (36 atoms, 100 k-points, spin-polarised): from 37 s (bands at 15 k-points) to 59 s (bands at 56 k-points) on 16 vCPUs (AMD EPYC), summing to 2.4 min.", "PBEsol+U DFPT Γ-point phonons, permittivity and Born charges with their ground state (36 atoms, 32 k-points, 256-point k-mesh for the field's response in a reduced basis, spin-polarised): 61 min on 32 vCPUs (AMD EPYC).", "Together these used 95 vCPU-hours."]}}